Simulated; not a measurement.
{"formula": "SrF2", "space_group": "Fm-3m", "property": "cell", "units": {"volume": "Å³ per atom", "a": "Å"}, "notes": ["The measured volume is a single paper's, mostly at room temperature, and other papers' can differ from it by 1 or 2%.", "A calculated cell leaves out zero-point and thermal expansion, unless its method names them.", "The starting structure is a measured one from the Crystallography Open Database, with 3 atoms in the primitive cell.", "A method without structure_from relaxed the crystal itself. Its time sums all of its runs on this crystal, with any search of magnetic orders. A method with structure_from starts from that ground state, whose runs its time leaves out, and so does one with relaxed_again_from, which then relaxes the crystal by its own method. Runs on elements and free atoms, which many crystals share, are mostly left out too. Machines differ, so like runs' times can differ severalfold. K-points are counted before symmetry."], "calculated": {"learned potentials": [{"method": "MACE-MPA-0 (a learned potential that was trained on PBE), at its own relaxed structure and not DFT's", "program": "UPET 0.3.1; MACE 0.3.16; ASE 3.30", "calculation": "a look by learned potentials", "values": {"volume": 16.96}, "vCPU_hours": 0.2, "longest_run": "The learned potentials MACE-MPA-0, PET-MAD, PET-OMat and PET-OMATPES, relaxation in each (4 atoms): 28 s on 4 vCPUs (AMD EPYC)", "time_is_shared_with": ["PET-MAD", "PET-OMATPES", "PET-OMat"]}, {"method": "PET-MAD (a learned potential that was trained on r²SCAN), at its own relaxed structure and not DFT's", "program": "UPET 0.3.1; MACE 0.3.16; ASE 3.30", "calculation": "a look by learned potentials", "values": {"volume": 16.22}, "vCPU_hours": 0.2, "longest_run": "The learned potentials MACE-MPA-0, PET-MAD, PET-OMat and PET-OMATPES, relaxation in each (4 atoms): 28 s on 4 vCPUs (AMD EPYC)", "time_is_shared_with": ["PET-OMATPES", "PET-OMat", "MACE-MPA-0"]}, {"method": "PET-OMat (a learned potential that was trained on PBE), at its own relaxed structure and not DFT's", "program": "UPET 0.3.1; MACE 0.3.16; ASE 3.30", "calculation": "a look by learned potentials", "values": {"volume": 16.82}, "vCPU_hours": 0.2, "longest_run": "The learned potentials MACE-MPA-0, PET-MAD, PET-OMat and PET-OMATPES, relaxation in each (4 atoms): 28 s on 4 vCPUs (AMD EPYC)", "time_is_shared_with": ["PET-MAD", "PET-OMATPES", "MACE-MPA-0"]}, {"method": "PET-OMATPES (a learned potential that was trained on r²SCAN), at its own relaxed structure and not DFT's", "program": "UPET 0.3.1; MACE 0.3.16; ASE 3.30", "calculation": "a look by learned potentials", "values": {"volume": 16.19}, "vCPU_hours": 0.2, "longest_run": "The learned potentials MACE-MPA-0, PET-MAD, PET-OMat and PET-OMATPES, relaxation in each (4 atoms): 28 s on 4 vCPUs (AMD EPYC)", "time_is_shared_with": ["PET-MAD", "PET-OMat", "MACE-MPA-0"]}], "the local density approximation": [{"method": "LDA", "program": "our DFT code", "values": {"volume": 15.14, "a": 5.664}, "vCPU_hours": 0.0067, "longest_run": "Our DFT code, LDA relaxation (3 atoms, 6×6×6 k-mesh, 4 steps): 2 s on 4 vCPUs (Intel Xeon)"}], "GGAs": [{"method": "AM05", "program": "VASP 6.6.1", "values": {"volume": 16.22, "a": 5.795}}, {"method": "BLYP", "program": "our DFT code", "values": {"volume": 17.18, "a": 5.908}, "vCPU_hours": 0.0067, "longest_run": "Our DFT code, BLYP relaxation (3 atoms, 6×6×6 k-mesh, 5 steps): 2 s on 4 vCPUs (Intel Xeon)"}, {"method": "PBE", "program": "VASP 6.6.1", "values": {"volume": 16.73, "a": 5.856}}, {"method": "PBE", "program": "our DFT code", "values": {"volume": 16.75, "a": 5.857}, "vCPU_hours": 0.017, "longest_run": "Our DFT code, PBE relaxation (3 atoms, 6×6×6 k-mesh, 5 steps): 8 s on 4 vCPUs (Intel Xeon)"}, {"method": "PBEsol", "program": "our DFT code", "values": {"volume": 15.91, "a": 5.758}, "vCPU_hours": 0.0067, "longest_run": "Our DFT code, PBEsol relaxation (3 atoms, 6×6×6 k-mesh, 4 steps): 2 s on 4 vCPUs (Intel Xeon)"}, {"method": "PBEsol", "program": "VASP 6.6.1", "values": {"volume": 15.91, "a": 5.758}}, {"method": "revPBE", "program": "our DFT code", "values": {"volume": 17.45, "a": 5.938}, "vCPU_hours": 0.0067, "longest_run": "Our DFT code, revPBE relaxation (3 atoms, 6×6×6 k-mesh, 5 steps): 2 s on 4 vCPUs (Intel Xeon)"}, {"method": "RPBE", "program": "our DFT code", "values": {"volume": 17.68, "a": 5.964}, "vCPU_hours": 0.0067, "longest_run": "Our DFT code, RPBE relaxation (3 atoms, 6×6×6 k-mesh, 5 steps): 2 s on 4 vCPUs (Intel Xeon)"}, {"method": "PBEsol, at 300 K with vibrations, on the crystal relaxed again in that", "program": "Our DFT code; the learned potential PET-OMAD; the learned potential PET-MAD; the learned potential PET-OMat", "relaxed_again_from": "r²SCAN", "calculation": "quasi-harmonic phonons", "notes": ["Learned potentials only chose its wavevectors and screened its stability."], "values": {"volume": 16.25}, "details": {"volume": "and 15.91 without them"}, "vCPU_hours": 0.28, "longest_run": "Our DFT code, PBEsol single point (12 atoms, 60 k-points): 11 s on 4 vCPUs (Intel Xeon)"}], "GGAs with dispersion forces": [{"method": "BEEF-vdW", "program": "VASP 6.6.1", "values": {"volume": 17.31, "a": 5.923}}, {"method": "optB86b-vdW", "program": "VASP 6.6.1", "values": {"volume": 16.27, "a": 5.801}}, {"method": "optB88-vdW", "program": "VASP 6.6.1", "values": {"volume": 16.39, "a": 5.815}}, {"method": "PBE+D3", "program": "our DFT code", "values": {"volume": 16.4, "a": 5.817}, "vCPU_hours": 0.014, "longest_run": "Our DFT code, PBE+D3 relaxation (3 atoms, 6×6×6 k-mesh, 4 steps): 4 s on 4 vCPUs (Intel Xeon)"}, {"method": "rev-vdW-DF2", "program": "VASP 6.6.1", "values": {"volume": 16.33, "a": 5.808}}, {"method": "revPBE+D3", "program": "our DFT code", "values": {"volume": 16.76, "a": 5.859}, "vCPU_hours": 0.01, "longest_run": "Our DFT code, revPBE+D3 relaxation (3 atoms, 6×6×6 k-mesh, 6 steps): 3 s on 4 vCPUs (Intel Xeon)"}, {"method": "rVV10", "program": "VASP 6.6.1", "values": {"volume": 16.47, "a": 5.825}}, {"method": "vdW-DF-cx", "program": "VASP 6.6.1", "values": {"volume": 16.2, "a": 5.792}}, {"method": "vdW-DF2", "program": "VASP 6.6.1", "values": {"volume": 17.21, "a": 5.911}}, {"method": "vdW-DF3-opt2", "program": "VASP 6.6.1", "values": {"volume": 16.15, "a": 5.787}}], "meta-GGAs": [{"method": "LAK", "program": "VASP 6.6.1", "values": {"volume": 16.38, "a": 5.814}}, {"method": "MS2", "program": "VASP 6.6.1", "values": {"volume": 16.18, "a": 5.79}}, {"method": "OFR2", "program": "VASP 6.6.1", "values": {"volume": 15.91, "a": 5.758}}, {"method": "revTPSS", "program": "VASP 6.6.1", "values": {"volume": 16.39, "a": 5.815}}, {"method": "r²SCAN", "program": "our DFT code", "values": {"volume": 16.18, "a": 5.791}, "vCPU_hours": 0.01, "longest_run": "Our DFT code, r²SCAN single point (3 atoms, 6×6×6 k-mesh, spin-polarised): 3 s on 4 vCPUs (Intel Xeon)"}, {"method": "r²SCAN", "program": "VASP 6.6.1", "values": {"volume": 16.16, "a": 5.788}}, {"method": "r²SCAN", "program": "ABINIT 10.8.3", "values": {"volume": 16.15, "a": 5.787}}, {"method": "r²SCAN+D3", "program": "our DFT code", "values": {"volume": 16.03, "a": 5.772}, "vCPU_hours": 0.011, "longest_run": "Our DFT code, r²SCAN+D3 single point (3 atoms, 6×6×6 k-mesh, spin-polarised): 3 s on 4 vCPUs (Intel Xeon)"}, {"method": "r²SCAN+D4", "program": "our DFT code", "values": {"volume": 16.09, "a": 5.78}, "vCPU_hours": 0.0089, "longest_run": "Our DFT code, r²SCAN+D4 relaxation (3 atoms, 6×6×6 k-mesh, 4 steps): 3 s on 4 vCPUs (Intel Xeon)"}, {"method": "r²SCAN+rVV10", "program": "our DFT code", "values": {"volume": 15.96, "a": 5.765}, "vCPU_hours": 0.018, "longest_run": "Our DFT code, r²SCAN+rVV10 relaxation (3 atoms, 6×6×6 k-mesh, 4 steps): 6 s on 4 vCPUs (Intel Xeon)"}, {"method": "r²SCAN-L", "program": "VASP 6.6.1", "values": {"volume": 16.19, "a": 5.792}}, {"method": "SCAN", "program": "VASP 6.6.1", "values": {"volume": 15.91, "a": 5.758}}, {"method": "r²SCAN, at 300 K with vibrations", "program": "Our DFT code; the learned potential PET-OMAD; the learned potential PET-MAD; the learned potential PET-OMat", "structure_from": "r²SCAN", "calculation": "quasi-harmonic phonons", "notes": ["Learned potentials only chose its wavevectors and screened its stability."], "values": {"volume": 16.49}, "details": {"volume": "and 16.18 without them"}, "vCPU_hours": 0.5, "longest_run": "Our DFT code, r²SCAN single point (12 atoms, 60 k-points): 24 s on 4 vCPUs (Intel Xeon)"}], "hybrid functionals": [{"method": "B3LYP", "program": "our DFT code", "values": {"volume": 16.71, "a": 5.853}, "vCPU_hours": 0.049, "longest_run": "Our DFT code, B3LYP relaxation (3 atoms, 4×4×4 k-mesh, 4 steps): 4 s on 16 vCPUs (Intel Xeon)"}, {"method": "HSE06", "program": "our DFT code", "values": {"volume": 16.35, "a": 5.811}, "vCPU_hours": 0.048, "longest_run": "Our DFT code, HSE06 relaxation (3 atoms, 4×4×4 k-mesh, 4 steps): 5 s on 16 vCPUs (Intel Xeon)"}, {"method": "HSE06", "program": "VASP 6.6.1", "values": {"volume": 16.35, "a": 5.811}}, {"method": "HSE06+D3", "program": "our DFT code", "values": {"volume": 15.89, "a": 5.756}, "vCPU_hours": 0.062, "longest_run": "Our DFT code, r²SCAN+rVV10 relaxation (3 atoms, 6×6×6 k-mesh, 4 steps): 6 s on 4 vCPUs (Intel Xeon)"}, {"method": "HSEsol", "program": "our DFT code", "values": {"volume": 15.74, "a": 5.737}, "vCPU_hours": 0.049, "longest_run": "Our DFT code, HSEsol relaxation (3 atoms, 4×4×4 k-mesh, 4 steps): 5 s on 16 vCPUs (Intel Xeon)"}, {"method": "PBE0", "program": "our DFT code", "values": {"volume": 16.32, "a": 5.807}, "vCPU_hours": 0.044, "longest_run": "Our DFT code, PBE0 relaxation (3 atoms, 4×4×4 k-mesh, 4 steps): 4 s on 16 vCPUs (Intel Xeon)"}, {"method": "r²SCAN0", "program": "our DFT code", "values": {"volume": 15.98, "a": 5.767}, "vCPU_hours": 0.048, "longest_run": "Our DFT code, r²SCAN0 relaxation (3 atoms, 4×4×4 k-mesh, 4 steps): 5 s on 16 vCPUs (Intel Xeon)"}, {"method": "r²SCANh", "program": "our DFT code", "values": {"volume": 16.1, "a": 5.781}, "vCPU_hours": 0.058, "longest_run": "Our DFT code, r²SCANh relaxation (3 atoms, 4×4×4 k-mesh, 4 steps): 5 s on 16 vCPUs (Intel Xeon)"}], "quantum Monte Carlo and coupled clusters": [{"method": "AFQMC", "program": "Our DFT code; VASP 6.6.1", "structure_from": "r²SCAN", "calculation": "AFQMC on the volume", "qualified_as": {"volume": "in a supercell of 6 atoms, carried to the infinite crystal by the RPA"}, "uncertainty_of_the_calculation": {"volume": 0.24}, "notes": ["Our DFT code calculated the energy by auxiliary-field quantum Monte Carlo (AFQMC) at 14.64, 16.18 and 17.88 Å³ per atom, in a supercell of 6 atoms at one k-point, with a basis made from PBEsol's orbitals. VASP carried it to the infinite crystal by the random-phase approximation (RPA) on Hartree–Fock orbitals."], "values": {"volume": 16.16}}]}}